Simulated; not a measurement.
{"formula": "Nb3NiN", "space_group": "Cmcm", "property": "Bader charges", "method": {"name": "r²SCAN, with Bader's analysis of the density", "program": "our DFT code", "known_error": "In our tests on over 100 crystals, our DFT code's and VASP's mean charges of an element differed by 0.01 e in the median, and by about 0.3 e at most, in perchlorates, where our DFT code's match a calculation with all the electrons."}, "notes": ["A Bader charge is not an oxidation state: in a salt it's usually smaller, and in an alloy it also counts how the atoms share the space.", "Our own script averages the atoms' charges, and gives any maximum of the density on a bond between two like atoms of a non-metal or metalloid to those atoms.", "Electrons between the atoms, as in an electride, count as an atom's unless the density has a maximum there."], "caution": "The crystal's structure or ground state is in some doubt; see the notes after the results.", "values": {"mean_charges_e": {"Nb": 1.06, "Ni": -1.38, "N": -1.78}, "mean_basin_volumes_Å3": {"Nb": 14.4, "Ni": 16.0, "N": 10.0}}, "structure": {"cell": {"a": 3.212, "b": 10.383, "c": 8.296}, "sites": [["Nb", "4c", 0, 0.0576, 0.25], ["Nb", "8f", 0, 0.3653, 0.0542], ["Ni", "4c", 0, 0.7475, 0.25], ["N", "4a", 0, 0, 0]], "relaxed_in": "r²SCAN", "starting_structure": "a calculated one from the Alexandria database"}, "ground_state": {"method": "r²SCAN", "program": "our DFT code", "energy_above_hull_meV_per_atom": 93, "magnetic_order": "ferromagnetic", "kind_of_order_is_decided_in_this_method": false}, "notes_on_the_results": {"notes": ["The remaining notes are on the crystal's structure and ground state.", "The magnetic order is undecided, since the lowest states are too close to rank with confidence. DFT often gives a metal weak moments that the real one lacks, so this one's may not be real."]}, "run_times": {"this_property": ["Our DFT code, r²SCAN single point with Bader charges (10 atoms, 600 k-points, spin-polarised): 40 s on 16 vCPUs (Intel Xeon)."]}}